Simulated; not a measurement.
{"formula": "LiOsCl6", "space_group": "C2/m", "property": "magnetocrystalline anisotropy and orbital moments", "method": {"name": "r²SCAN with spin–orbit coupling, in the projected form, by second variation", "program": "dft", "known_error": "On insulators with first-row d³ or high-spin d⁵ ions in our tests, it missed the measured anisotropy by up to 0.35 meV per magnetic atom. On eight of those in the DFT code, second variation missed by up to 0.13 meV, which was half of that crystal's measured value, and gave the wrong sign for one with a tiny anisotropy. r²SCAN has no unique form for spins that can tilt. On 60 random magnets with small cells, in the DFT code but with older PAW data and coarser k-meshes, the spin–orbit part in its multicollinear form, which we trust less, differed from the projected form's by a median of 21%, and had the other sign for 6. In the projected form, second variation came within 10% of self-consistent runs for 56 of the 58 of those that had both."}, "notes": ["These values belong to the calculated collinear order, which may well not be the real one, and another order would have others.", "With so heavy an element, second variation can be a third off a self-consistent result.", "With 4d and 5d ions we have set three insulators against measurements, whose sizes are uncertain by a factor of two or three. For SrRu₂O₆ and NaOsO₃ r²SCAN gave the measured easy axis, but a smaller size, by up to about five times, or fifteen with canting left out. For (NH₄)₂ReF₆, with rubidium standing in for its ammonium, it gave about twice the size that a powder's susceptibility suggests, and the other sign.", "The anisotropy is for 0 K, and includes the dipolar energy. We haven't tested the orbital moments against measurements.", "An element's sites are numbered as they come in the structure.", "The remaining notes are on the crystal's structure and ground state.", "Without a U, the gap in r²SCAN+rVV10 of a compound with moments on an open d shell can be several times too narrow.", "The magnetic orders were compared without spin–orbit coupling, which is strong on Os, and can change which is lowest.", "r²SCAN+rVV10 can choose the wrong magnetic order, or give one to a crystal that really has none."], "caution": "The crystal's structure or ground state is in some doubt; see the notes after the results.", "values": {"anisotropy_constant_MJ_per_m3": 1.69, "anisotropy_energy_meV_per_magnetic_atom": 1.9, "easy_axis": "[1 0.10 −0.75]", "hard_axis": "[0.85 0.02 1]", "direction_is_clear_of_the_known_error": true, "orbital_moments_μB": {"spins along [1 0.10 −0.75]": {"Os": -0.018, "Cl1": -0.015, "Cl2": 0.024}, "spins along [−0.19 1 0.04]": {"Os": -0.023, "Cl1": 0.028, "Cl2": 0.01}}}, "structure": {"cell": {"a": 6.132, "b": 10.505, "c": 6.065, "beta": 110.63}, "sites": [["Li", "2a", 0, 0, 0], ["Os", "2d", 0, 0.5, 0.5], ["Cl", "4i", 0.269, 0, 0.725], ["Cl", "8j", 0.2328, 0.3444, 0.7404]], "relaxed_in": "r²SCAN+rVV10", "starting_structure": "a calculated one from the Alexandria database"}, "ground_state": {"method": "r²SCAN+rVV10", "program": "dft", "energy_above_hull_meV_per_atom": 11, "magnetic_order": "antiferromagnetic"}, "notes_on_the_results": {"notes": ["In the calculated order, spins are opposed in all of the Os–Os pairs at 6.06 Å and in half at 6.08 Å. The real crystal's pattern can be another.", "Spin–orbit coupling is added to the collinear state by second variation. In r²SCAN the spin moments within atomic spheres are Os ±1.58, Cl1 ±0.12, Cl2 ±0.08 μB. Without spin–orbit coupling, and on a rough k-mesh, the gap is about 0.9 eV.", "The easiest direction is [1 0.10 −0.75]. Spins along [−0.19 1 0.04] cost 1.93 meV per magnetic atom more, and along [0.85 0.02 1], the hardest, 4.65. The barrier between the first two is K = 1.69 MJ/m³, to within about 0.01 from the k-points and their smearing. The order has less symmetry than the crystal, and this is for the domain whose spins are reversed by the shortest step along [1 −1 0] and kept by that along [110].", "In meV per magnetic atom, the energy along [−0.19 1 0.04] less that along [1 0.10 −0.75] is made of +1.93 from spin–orbit coupling in second variation and +0.00 from the dipolar fields between the atoms (without a sample's shape). Half the change in each element's spin–orbit energy is Li +0.00, Os +3.60, Cl −0.45. That splits what two elements cause together equally between them, and would add up to the first part if second order were exact. Here the shares add up to +3.15, which is far from it, so they are at best a rough guide to which element causes the anisotropy.", "Orbital moments are means over a site's atoms, projected on orthogonalised (Löwdin) atomic orbitals, in second variation, and positive where parallel to the atom's spin.", "The dipolar part is summed over the spin density of the run without spin–orbit coupling. It leaves out each atom's field on itself, taking an atom to be all the points that lie nearest to it.", "In its projected form, r²SCAN sees the spin density only along the direction that is being tested, so a tilt of the spins away from that direction has no exchange field.", "The finest k-mesh has 480 points, with a smearing of 0.05 eV. The directions are compared by their free energies at that smearing. The PAW data and the cutoff, of 594 eV, are the defaults of the DFT code.", "The remaining notes are on the crystal's structure and ground state.", "In its magnetic order, a distortion strains the crystal by up to 0.2%, which is averaged out in the structure that is given."]}, "run_times": {"this_property": ["r²SCAN single point (16 atoms, 60 k-points, spin-polarised): 17 s on 8 vCPUs (Intel Xeon).", "NumPy and SciPy, dipolar sum over the spin density: 6 s on 8 vCPUs (Intel Xeon).", "r²SCAN single point with force-theorem magnetic anisotropy, continued from the converged state (16 atoms, 60 k-points, 480-point k-mesh for the non-self-consistent bands, spin-polarised): 6.1 min on 8 vCPUs (Intel Xeon).", "Together these used 52 vCPU-minutes."]}}